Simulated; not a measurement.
{"formula": "CsTl(SeO4)2", "space_group": "R-3", "property": "refractive index and optical absorption", "method": {"name": "r²SCAN by independent particles, moved to HSE06's gap, without excitons, local fields, phonons or spin–orbit coupling", "program": "dft", "known_error": "In our tests on 54 crystals with direct gaps over 1.2 eV, it missed the refractive index measured below the gap by 3% on average, while Abbe numbers were about a quarter too high, and absorption near the edge was often only half the measured."}, "notes": ["If p, d or f levels of Tl form a band edge, spin–orbit coupling mixes them, which can brighten a weak or forbidden transition, though not one that parity forbids, and can shrink the spread between polarisations.", "The onsets share the error of HSE06's gap. In our tests on 150 semiconductors to which it gave 1 to 4 eV, HSE06 missed the measured gap by 0.3 eV on average, and was up to about 1 eV too narrow in ionic ones.", "Coordinates of k are in the reciprocal axes of the conventional cell.", "The remaining notes are on the crystal's structure and ground state.", "The gap in r²SCAN is typically 20 to 30% too narrow, by our tests."], "values": {"refractive_index_at_long_wavelengths": 1.76, "electronic_permittivity": 3.09, "refractive_index_at_589_nm": 1.79, "refractive_index_at_589_nm_by_polarisation": {"across c": 1.79, "along c": 1.8}, "birefringence_at_long_wavelengths": 0.013, "birefringence_at_589_nm": 0.017, "abbe_number": 30, "onset_of_direct_absorption_at_1_per_μm_eV": 4.38, "onset_above_band_gap_eV": 0.51, "onset_of_direct_absorption_at_10_per_μm_eV": 4.92, "direct_absorption_at_589_nm_per_μm": 0, "efficiency_of_an_ideal_solar_cell_0.5_μm_thick_by_direct_absorption_percent": 0.0}, "structure": {"cell": {"a": 5.179, "c": 27.374}, "sites": [["Cs", "3a", 0, 0, 0], ["Tl", "3b", 0, 0, 0.5], ["Se", "6c", 0, 0, 0.2357], ["O", "6c", 0, 0, 0.2949], ["O", "18f", 0.0016, 0.3037, 0.2157]], "relaxed_in": "r²SCAN", "starting_structure": "a calculated one from the Alexandria database"}, "ground_state": {"method": "r²SCAN", "program": "dft", "energy_above_hull_meV_per_atom": 0, "magnetic_order": "none"}, "notes_on_the_results": {"notes": ["Every transition is moved up by 1.15 eV, which makes the least direct gap 4.00 eV, as in HSE06. The band gap in HSE06 is 3.87 eV, and without phonons nothing is absorbed between the two.", "The transition across r²SCAN's least direct gap, at a point near k = (0, 0, 0.45), is forbidden or nearly so: its Kane energy 2|p|²/m is under 0.01 eV. The first transition at that point whose mean Kane energy is 1 eV or more lies 0.83 eV higher.", "Direct absorption that is under 1 per μm, but can still matter in a thick piece, begins at the least direct gap of 4.00 eV.", "Some polarisation reaches 1 per μm at 4.35 eV, and at 4.74 eV all of them do, a spread of 0.39 eV. By axis, it is first reached at 4.74 eV across c and 4.35 eV along c.", "Up to 11 eV, the mean ε₂, smoothed by 0.1 eV, has 5 peaks, of which the lowest in energy and the most prominent are 3.4 at 5.3 eV, 2.2 at 7.2 eV, 2.0 at 8.0 eV and 3.4 at 10.3 eV."]}, "run_times": {"this_property": ["HSE06 single point with band energies (12 atoms, 49 k-points, bands at 4 k-points): 16 s on 16 vCPUs (AMD EPYC).", "r²SCAN single point with independent-particle optics (12 atoms, 98 k-points, 94 bands, k·p interpolation between the k-points): 41 s on 4 vCPUs (Intel Xeon).", "r²SCAN single point with independent-particle optics (12 atoms, 98 k-points, 1 k-point for the optics, 22 empty bands): 17 s on 4 vCPUs (Intel Xeon).", "Together these used 8.1 vCPU-minutes."]}}